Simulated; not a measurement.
{"formula": "Cd3PI2Br", "space_group": "Pm", "property": "effective masses", "method": {"name": "r²SCAN+rVV10 without spin–orbit coupling or phonons, as the bare bands' conductivity masses, averaged over each edge's carriers at 300 K", "program": "The DFT code and BoltzTraP2 26.3.1", "known_error": "In our tests against HSE06 with spin–orbit coupling, r²SCAN's mean masses were 8% off for the electrons of 12 semiconductors and 13% off for the holes of nine, which were mostly too light."}, "notes": ["A carrier's mass is the harmonic mean over directions.", "The distance to the next band is the least at one k-point, among the states within 0.1 eV of the edge.", "Spin–orbit coupling on its heavy atoms can change the masses markedly.", "The remaining notes are on the crystal's structure and ground state.", "The gap in r²SCAN+rVV10 is typically 20 to 30% too narrow, by our tests."], "structure": {"cell": {"a": 7.127, "b": 4.41, "c": 7.592, "beta": 90.94}, "sites": [["Cd", "1a", 0, 0, 0], ["Cd", "1a", 0.4608, 0, 0.7373], ["Cd", "1b", 0.017, 0.5, 0.5807], ["P", "1a", 0.1155, 0, 0.6958], ["I", "1a", 0.6182, 0, 0.0803], ["I", "1b", 0.1465, 0.5, 0.2116], ["Br", "1b", 0.6207, 0.5, 0.5719]], "relaxed_in": "r²SCAN+rVV10", "starting_structure": "a calculated one, made by putting other elements into a structure from the Materials Project or the Crystallography Open Database and relaxing it with the learned potential PET-OMat"}, "values": {"electron_mass_mₑ": 0.23, "electron_masses_by_direction_mₑ": {"along b": 0.21, "at 15° from the normal to the bc plane": 0.22, "at 15° from c": 0.25}, "electron_density_of_states_mass_mₑ": 0.22, "effective_density_of_conduction_states_at_300_K_per_cm3": 2.5e+18, "conduction_bottom_at": "Γ", "distance_to_the_next_conduction_band_eV": 0.87, "hole_mass_mₑ": 0.58, "hole_masses_by_direction_mₑ": {"along b": 0.23, "along c": 1.9, "along a": 4.2}, "hole_density_of_states_mass_mₑ": 1.1, "effective_density_of_valence_states_at_300_K_per_cm3": 3.1e+19, "valence_top_at": "Γ", "distance_to_the_next_valence_band_eV": 0.02}, "ground_state": {"method": "r²SCAN+rVV10", "program": "dft", "energy_above_hull_meV_per_atom": 32, "magnetic_order": "none"}, "run_times": {"this_property": ["r²SCAN+rVV10 single point with band energies (7 atoms, 48 k-points, bands at 70 k-points): 23 s on 4 vCPUs (Intel Xeon).", "r²SCAN+rVV10 single point with band energies, 5 runs (7 atoms, 48 k-points): from 8 s to 34 s (both of those: bands at 320 k-points) on 16 vCPUs, summing to 94 s.", "BoltzTraP2, band interpolation and Boltzmann transport (7 atoms, 3 bands, 650 irreducible k-points): 27 s on 4 vCPUs (AMD EPYC).", "Together these used 28 vCPU-minutes."]}}